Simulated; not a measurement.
{"formula": "AlRuF6", "space_group": "R-3", "property": "electric field gradients and quadrupole couplings", "method": {"name": "r²SCAN", "program": "dft", "known_error": "In our tests on 74 crystals, none a known magnet or with a U, 83 quadrupole couplings lay typically 10% from the measured ones, but small ones can be far off, and in four salts with nearly degenerate d orbitals Fe's Mössbauer splittings were mostly 1.6 to 3 times too large."}, "notes": ["The gradients are for atoms at rest. Vzz is the tensor's principal value of largest size. A coupling is the size of eQVzz/h, for the isotope's tabulated quadrupole moment Q (Stone, IAEA, INDC(NDS)-0833, 2021).", "The gradients are those of the magnetic state, whose order, uneven filling of the orbitals or slight distortion can give a site a gradient or an asymmetry that the structure's symmetry forbids. Where it makes a site's atoms differ, the largest is given. An NQR line leaves out the hyperfine field of that order, which would split it.", "The remaining notes are on the crystal's structure and ground state.", "r²SCAN can choose the wrong magnetic order, or give one to a crystal that really has none."], "caution": "The crystal's structure or ground state is in some doubt; see the notes after the results.", "values": {"sites": {"Al": {"Vzz_1e21_V_per_m2": -0.172, "asymmetry": 0.0, "Vzz_axis": "along c", "isotope": "27Al", "quadrupole_coupling_size_MHz": 0.61, "highest_NQR_line_MHz": 0.183}, "Ru": {"Vzz_1e21_V_per_m2": 20.3, "asymmetry": 0.0, "isotope": "101Ru", "quadrupole_coupling_size_MHz": 226, "highest_NQR_line_MHz": 67.7}, "F": {"Vzz_1e21_V_per_m2": 14.4, "asymmetry": 0.15}}}, "structure": {"cell": {"a": 4.91, "c": 13.132}, "sites": [["Al", "3a", 0, 0, 0], ["Ru", "3b", 0, 0, 0.5], ["F", "18f", 0.0201, 0.3787, 0.7456]], "relaxed_in": "r²SCAN", "starting_structure": "a calculated one from the Alexandria database"}, "ground_state": {"method": "r²SCAN", "program": "dft", "energy_above_hull_meV_per_atom": 43, "magnetic_order": "ferromagnetic", "kind_of_order_is_decided_in_this_method": false}, "notes_on_the_results": {"notes": ["By Löwdin's projections, Al's p orbital along the axis of Vzz holds 0.37 electrons, and the two across it 0.36 each on average. These counts move charge from anions to cations, so they compare only between sites with like neighbours, and to about 0.03 electron. In our tests an imbalance of under 0.2 electron followed the gradient poorly.", "The remaining notes are on the crystal's structure and ground state.", "The magnetic order is undecided, since the lowest states are too close to rank with confidence.", "Without a U, the gap in r²SCAN of a compound with moments on an open d shell can be several times too narrow.", "The ground state leaves out spin–orbit coupling, which is strong on Ru, and can change or remove the moments, and with them the order and any gap."]}, "run_times": {"this_property": ["r²SCAN single point with electric field gradients (8 atoms, 8×8×8 k-mesh, spin-polarised): 29 s on 4 vCPUs (AMD EPYC).", "r²SCAN single point (8 atoms, 8×8×8 k-mesh, spin-polarised): 30 s on 4 vCPUs (AMD EPYC).", "Together these used 3.9 vCPU-minutes."]}}